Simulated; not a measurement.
{"formula": "CdS", "space_group": "P6_3mc", "property": "a dopant's or impurity's charge states, levels and formation energy", "of": {"defect": "interstitial Mg"}, "series": ["Guests between the atoms in CdS (P6_3mc)", "Mg between the atoms in different crystals"], "results": {"r²SCAN+rVV10": {"method": {"name": "r²SCAN+rVV10 supercell at one k-point, searched from several starting structures in PBEsol, with more supplied afterwards, corrected for its size, and set against HSE06's band edges, with the energies of the states that are stable or nearly so from a larger supercell of 96 atoms", "program": "VASP 6.6.1 for the supercells and the alignment of the band edges, and our DFT code for the host's permittivities, gap in HSE06 and competing phases, with our own scripts for the search, the relaxations and the size correction", "known_error": "As it's run here, against 10 measured levels of interstitials (all in Si or Ge), this method was 0.08 eV off on average, or 7% of the gap (18% at worst), where guessing mid-gap is 27% off. Any that it didn't find in the gap (2) count as at its edge. That passed our mark. The tests of the method as it's run here weren't blind: the calculation, and our rules for which values count, were refined after results on those cases had been seen, though nothing was fitted to them. Formation energies were checked only for 8 interstitial 3d metals in Si, and were 0.43 eV (16%) from measured ones on average, and mostly too low.", "formation_energies": "They are VASP's, all lowered by 0.03 eV, which is our DFT code's difference from it on single points at a charge of +2, each with its own elements. That is because VASP's PAW files here are lighter."}, "values": {"host_band_gap_in_HSE06_eV": 2.23, "stable_charges": [2, 0], "further_charges_may_be_stable": true, "transition_levels": [{"charges": "+2/0", "above_valence_band_eV": 1.96, "below_conduction_band_eV": 0.27}], "formation_energy_with_fermi_level_at_valence_band_top_eV": {"+2": -1.47, "0": 2.45}, "formation_energy_with_fermi_level_in_mid_gap_eV": 0.76, "growth_for_these_energies": {"favours_the_defect": "most", "chemical_potentials_from_elements_at_0_K_eV": {"Mg": -1.83}, "in_equilibrium_with": ["elemental Cd", "solid MgS from the Materials Project"]}}, "bader_charges": {"method": "Bader's partition of r²SCAN+rVV10's density in our DFT code, on VASP's structures and spins, in units of e. They are usually much smaller than formal charges.", "by_the_cell's_charge": {"+2": {"guest": 1.71, "nearest_neighbours": [{"element": "Cd", "count": 3, "mean_charge": 0.92, "in_the_perfect_crystal": 0.94}, {"element": "S", "count": 6, "mean_charge": -1.05, "in_the_perfect_crystal": -0.94}]}, "0": {"guest": 1.67, "nearest_neighbours": [{"element": "S", "count": 4, "mean_charge": -1.12, "in_the_perfect_crystal": -0.94}]}}}, "second_code": {"method": "Our DFT code repeated the stable states in r²SCAN+rVV10 as single points on VASP's structures and spins, with its own PAW files and its own energies of the elements. It then searched each for a lower electronic state, with the spin free and the atoms held. The structures, the band edges, any change in a larger supercell and any hydrogen-like estimate are taken from the first calculation, so those aren't checked.", "levels_above_valence_band": {"(+2/0)": {"VASP_eV": 1.96, "dft_eV": 1.98, "difference_as_percent_of_the_gap": 0.9}}, "formation_energy_from_the_elements_in_mid_gap": {"VASP_eV": -1.04, "dft_eV": -1.07, "difference_as_percent": -2.5}, "search_by_charge": {"+2": "It found no state more than 0.05 eV lower.", "0": "It found no state more than 0.05 eV lower."}}}, "HSE06": {"method": {"name": "HSE06 supercell at one k-point, with the atoms relaxed from where r²SCAN+rVV10 left them after a search in PBEsol, and from the structures that were supplied afterwards, and corrected for its size, with r²SCAN+rVV10's changes of energy in a larger supercell of 96 atoms", "program": "Our DFT code, after the semilocal runs in VASP 6.6.1, with our own scripts for the search, the relaxations and the size correction", "known_error": "As it's run here, against 9 measured levels of interstitials (all in Si or Ge), this method was 0.13 eV off on average, or 12% of the gap (28% at worst), where guessing mid-gap is 26% off. Any that it didn't find in the gap (2) count as at its edge. That missed our pass mark, since it lacked over a fifth of the levels. It gave no value for 1 more. The tests of the method as it's run here weren't blind: the calculation, and our rules for which values count, were refined after results on those cases had been seen, though nothing was fitted to them."}, "values": {"host_band_gap_eV": 2.23, "stable_charges": [2, 0], "further_charges_may_be_stable": true, "transition_levels": [{"charges": "+2/0", "above_valence_band_eV": 2.11, "below_conduction_band_eV": 0.12}]}}, "DD-RSH-CAM": {"method": {"name": "DD-RSH-CAM supercell at one k-point, with the atoms relaxed from where r²SCAN+rVV10 left them after a search in PBEsol, and from the structures that were supplied afterwards, and corrected for its size, with r²SCAN+rVV10's changes of energy in a larger supercell of 96 atoms", "program": "Our DFT code, after the semilocal runs in VASP 6.6.1, with our own scripts for the search, the relaxations and the size correction", "known_error": "As it's run here, against 9 measured levels of interstitials (all in Si or Ge), this method was 0.23 eV off on average, or 20% of the gap (54% at worst), and mostly too high, where guessing mid-gap is 26% off. Any that it didn't find in the gap (2) count as at its edge. That missed our pass mark, since it lacked over a fifth of the levels. It gave no value for 1 more. The tests of the method as it's run here weren't blind: the calculation, and our rules for which values count, were refined after results on those cases had been seen, though nothing was fitted to them."}, "values": {"host_band_gap_eV": 2.81, "stable_charges": [2, 0], "further_charges_may_be_stable": true, "transition_levels": [{"charges": "+2/0", "above_valence_band_eV": 2.56, "below_conduction_band_eV": 0.25}]}}}, "agreement": "The functionals r²SCAN+rVV10, HSE06 and DD-RSH-CAM agree that this defect can turn positive (a donor level), and that it is stable at a charge of +2 and 0. A level counts here however deep it is, and needn't dope the crystal. Further charges may be stable in each. The one level that can be compared is (+2/0): r²SCAN+rVV10, HSE06 and DD-RSH-CAM put it 88%, 95% and 91% of the way up their gaps, and differ by 7% of the gap. These results aren't independent: they share the structures that were supplied, the hybrids otherwise start from r²SCAN+rVV10's structures and spins, or from each other's, and try no other charge, and r²SCAN+rVV10 takes HSE06's band edges.", "formation_energy_from_the_elements_in_mid_gap": {"about": "The guest comes from its element at 0 K, and any atom that it replaces returns to its own, so no compound limits their chemical potentials. The Fermi level is in the middle of HSE06's gap, and each method has its own lowest charge there. The elements have r²SCAN's structures and magnetic orders in each method, but for weak moments and moves worth under 0.05 eV, and any change that r²SCAN found in a larger supercell is added in each. Unless it's noted otherwise, the r²SCAN and rev-vdW-DF2 values are VASP's, shifted by our DFT code's difference from it on single points in r²SCAN. The HSE06 value comes from the same code and supercells as its levels, with no dispersion forces. The rev-vdW-DF2 value comes from single points in VASP on r²SCAN's structures and spins, at each charge within 0.5 eV of the lowest in r²SCAN. HSE06's and rev-vdW-DF2's formation energies haven't been checked against measurements.", "r²SCAN+rVV10": {"program": "VASP, shifted towards our DFT code", "charge": 2, "energy_eV": -1.07}, "HSE06": {"program": "our DFT code", "charge": 2, "energy_eV": -0.88, "by_charge_with_fermi_level_at_valence_band_top_eV": {"+2": -3.1, "0": 1.11}}, "rev-vdW-DF2": {"program": "VASP, shifted towards our DFT code", "charge": 2, "energy_eV": -0.95}, "agreement": {"on_the_sign": "they agree", "spread_eV": 0.19, "spread_as_percent_of_the_mean_size": 20}}, "explaining_quantities": {"about": "These are for the first supercell, and the charges that came out stable, except those whose energy is only an estimate. Each functional relaxes from the last one's structure, and stops once it's predicted to gain under 8 meV more (16 in r²SCAN, after its first step), so distances may be a few hundredths of an Å off its own minimum, or still the last one's. One k-point can split bonds that should be equal, by as much as 6% for a soft centre in a narrow gap, and so a splitting of that size doesn't show a real distortion. A guest's move off its site may be false too. Orbitals are Kohn–Sham ones at the supercell's one k-point, which misses the band edges, and count from that functional's own valence-band top with no correction for the cell's charge, so they aren't transition levels. The nearest atoms needn't all be bonded.", "host_band_edges_on_r²SCAN+rVV10's_structure_with_the_mean_potentials_aligned": {"r²SCAN+rVV10": {"valence_band_top_eV": 0.0, "conduction_band_bottom_eV": 1.6}, "HSE06": {"valence_band_top_eV": -0.38, "conduction_band_bottom_eV": 1.85}}, "host_static_permittivity_in_r²SCAN_principal_values": [8.5, 8.5, 9.1], "r²SCAN+rVV10": {"moments_and_shares": "within VASP's atomic spheres", "by_charge": {"+2": {"nearest_atoms_Å": {"S": [2.59, 2.6, 2.61, 2.85, 2.85, 2.87], "Cd": [3.02, 3.02, 3.03]}, "largest_move_of_a_host_atom_Å": 0.41, "the_cell's_moment_μB": 0, "highest_filled_orbital": {"eV": -0.27, "percent_on_the_guest": 0}, "lowest_empty_orbital": {"eV": 2.35, "percent_on_the_guest": 1}}, "0": {"no_atom_moved_in_this_functional": true, "nearest_atoms_Å": {"S": [2.42, 2.42, 2.5, 2.5]}, "largest_move_of_a_host_atom_Å": 3.12, "the_cell's_moment_μB": 0, "highest_filled_orbital": {"eV": 1.63, "percent_on_the_guest": 0}, "lowest_empty_orbital": {"eV": 2.72, "percent_on_the_guest": 0}}}}, "HSE06": {"moments_and_shares": "Hirshfeld's and Voronoi's, in our DFT code", "by_charge": {"+2": {"nearest_atoms_Å": {"S": [2.59, 2.6, 2.61, 2.86, 2.86, 2.88], "Cd": [3.0, 3.0, 3.01]}, "largest_move_of_a_host_atom_Å": 0.4, "the_cell's_moment_μB": 0, "highest_filled_orbital": {"eV": -0.28, "percent_on_the_guest": 0}, "lowest_empty_orbital": {"eV": 3.0, "percent_on_the_guest": 2}}, "0": {"nearest_atoms_Å": {"S": [2.43, 2.43, 2.51, 2.51]}, "largest_move_of_a_host_atom_Å": 3.11, "the_cell's_moment_μB": 0, "highest_filled_orbital": {"eV": 1.92, "percent_on_the_guest": 0}, "lowest_empty_orbital": {"eV": 3.36, "percent_on_the_guest": 1}}}}, "DD-RSH-CAM": {"moments_and_shares": "Hirshfeld's and Voronoi's, in our DFT code", "by_charge": {"+2": {"nearest_atoms_Å": {"S": [2.58, 2.59, 2.6, 2.84, 2.85, 2.87], "Cd": [3.01, 3.01, 3.02]}, "largest_move_of_a_host_atom_Å": 0.41, "the_cell's_moment_μB": 0, "highest_filled_orbital": {"eV": -0.28, "percent_on_the_guest": 0}, "lowest_empty_orbital": {"eV": 3.61, "percent_on_the_guest": 2}}, "0": {"nearest_atoms_Å": {"S": [2.42, 2.42, 2.5, 2.5]}, "largest_move_of_a_host_atom_Å": 3.11, "the_cell's_moment_μB": 0, "highest_filled_orbital": {"eV": 2.15, "percent_on_the_guest": 0}, "lowest_empty_orbital": {"eV": 3.99, "percent_on_the_guest": 1}}}}}, "structure": {"host": {"relaxed_in": "r²SCAN+rVV10", "relaxed_by": "our DFT code", "cell": {"a": 4.144, "c": 6.736}, "sites": [["Cd", "2b", "1/3", "2/3", 0], ["S", "2b", "1/3", "2/3", 0.3768]], "starting_structure": "a measured one from the Crystallography Open Database"}, "defect_in_r²SCAN+rVV10": {"supercell_vectors_Å": [[8.287, 0.0, -6.736], [-4.144, 7.177, -6.736], [4.144, 7.177, 6.736]], "the_16_nearest_atoms_from_the_guest_by_charge_Å": {"+2": [["S", 1.93, 1.09, 1.33], ["S", -1.94, 1.12, 1.32], ["S", -0.02, -2.24, 1.33], ["S", -1.93, -1.11, -1.78], ["S", 0.03, 2.24, -1.77], ["S", 1.95, -1.14, -1.78], ["Cd", -2.36, 1.4, -1.26], ["Cd", -0.01, -2.75, -1.24], ["Cd", 2.41, 1.34, -1.24], ["Cd", 0.01, 2.5, 2.36], ["Cd", 2.16, -1.28, 2.37], ["Cd", -2.19, -1.25, 2.36], ["Cd", -4.08, -2.33, -1.02], ["Cd", 0.05, 4.71, -1.02], ["Cd", 4.08, -2.38, -1.02], ["Cd", 0.04, 2.33, -4.36]], "0": [["S", -1.94, 1.13, -0.89], ["S", 0.02, -0.05, 2.42], ["S", 2.02, 1.26, -0.75], ["S", -0.08, -2.38, -0.75], ["Cd", 2.11, -1.25, -2.03], ["Cd", -2.04, 1.15, 3.26], ["Cd", -4.04, -0.05, -0.1], ["Cd", 2.07, 1.14, 3.3], ["Cd", -2.0, 3.53, -0.08], ["Cd", -0.01, -2.42, 3.3], ["Cd", -2.07, 1.15, -3.42], ["Cd", 4.18, -0.01, -0.02], ["Cd", 2.1, -3.63, 0.0], ["Cd", 2.08, 1.2, -3.45], ["Cd", 2.09, 3.68, 0.0], ["Cd", -2.14, -3.66, -0.03]]}}}, "notes": {"on all the methods": ["Charges from +2 to 0 were calculated, in a supercell of 48 atoms whose images lie 10.7 Å apart. There, at one mean-value k-point, away from Γ, VASP relaxed twelve defect structures with PBEsol, and then, with r²SCAN+rVV10, the best at each charge that the defect held. A relaxation stops, often at its first step in the second functional, once it is predicted to gain under 4 meV more in the first or 8 meV in the second (16 after its first step), and that gain is counted. One that runs out of steps may have up to 50 meV left. The size correction (after Kumagai and Oba) uses a static permittivity of 8.5 to 9.1 by axis. Of the structures in PBEsol, 4 began from random places, at a charge of +2. Where PBEsol left other forms near the best there, the lowest few were relaxed in r²SCAN+rVV10 too. That stage found no clearly lower state that is counted. After all that, one more structure was supplied, since other runs of ours suggested a lower state or a further stable charge. At 0 there was one that we had reached by relaxations, at this charge or others, from a starting structure with the guest in a host atom's place and that atom beside it. That one was relaxed in r²SCAN+rVV10 in the first supercell and, if it was sound there, in the larger one, which decides. At 0 it gave the only state that the defect holds by itself in r²SCAN+rVV10. Each form that we had reached so was also tried in PBEsol at any nearby charge where it seemed promising, and only the best were supplied.", "No run was made at a negative charge, since the search stops where PBEsol shows no level of the defect's own for more electrons, so such a state isn't ruled out.", "But for what was supplied, only its likeliest places and some random ones were calculated, so a lower one may have been missed.", "A guest that takes a host atom's site, and leaves that atom between the others, can count as this defect too, but the search often misses such forms. The values aren't compared with those of the two as separate defects, which may cost less.", "At a charge of 0 it has in effect taken one Cd's site in the first supercell, so the atom without a site is the host's.", "Only the nearest neighbours are listed, so longer bonds may be left out.", "Every value leaves out spin–orbit coupling, which in r²SCAN+rVV10 hardly changes the host's gap.", "The host was relaxed with its symmetry kept. On a coarser k-mesh that both codes took, VASP's gap with the supercell's PAW files differs from our DFT code's in HSE06 by −0.007 eV (−0.3%), and in DD-RSH-CAM by +0.011 eV (+0.4%).", "DD-RSH-CAM's share of exact exchange comes from the electronic permittivity in r²SCAN, and wasn't made self-consistent. Fitted to the screening in the random-phase approximation on r²SCAN's bands, its inverse range is 1.25 Å⁻¹.", "The search can still miss a lower structure. In 91 settled defects of a random sample, twelve further random starting structures at each charge that they held lowered the least energy at some Fermi level by over 0.1 eV in 11, in r²SCAN's first supercell. The median of those falls was 0.4 eV (17% of the gap), and the largest 1.9 eV. Counting unstable charges too, 27 of 424 states fell by over 0.1 eV. This record's values include no such further random structures.", "To scale any error here, 0.1 eV is 4.5% of this crystal's gap in HSE06. The tests and other runs of ours that the methods' notes cite mostly used earlier builds of the programs."], "on r²SCAN+rVV10": ["Aligned by the mean electrostatic potential, HSE06's valence-band top lies 0.38 eV below r²SCAN+rVV10's, and its conduction-band bottom 0.26 eV above r²SCAN+rVV10's, whose gap is 1.60 eV with the supercell's settings. Unless it is said below, a deep level stays put while those edges move, so its depth changes by that edge's shift.", "With r²SCAN+rVV10, VASP also relaxed the states that are stable or nearly so in a larger supercell, of 96 atoms whose images lie 13.5 Å apart, and corrected them likewise. That changed their energies by +0.12 eV at +2 and −0.07 eV at 0. The results include those changes, while the structures are the first cell's. Any other charge takes the change of the nearest one that was repeated. Counting from the valence-band top, the first cell alone gave (+2/0) at 2.05 eV. A still larger cell might move the formation energy by up to as much again, either way.", "The level (+2/0) takes more than one electron at once (negative U), and there the charge +1 lies 0.15 eV higher by a hydrogen-like estimate.", "At a charge of +2, it has 6 S at 2.59 to 2.87 Å and 3 Cd at 3.02 Å. At a charge of 0, it has 4 S at 2.42 to 2.50 Å, and one Cd atom has moved 3.1 Å away from it.", "From its element at 0 K, whatever else that would form, it costs 1.83 eV less.", "With the Fermi level less than 0.74 eV above the valence-band top its energy is below zero, so it would form until it had pushed the Fermi level back.", "The chemical potentials rest on energies at 0 K in r²SCAN+rVV10, by our DFT code, of the elements, the host and any competing phases, each relaxed within its symmetry and searched for lower magnetic states in small cells. Those phases were picked from lists of known and predicted crystals by earlier calculations and learned potentials' estimates, so one may have been missed. Unmeasured cells that seem to be only the host with a little of the guest weren't counted."], "on HSE06": ["Our DFT code then relaxed the perfect cell and three of the defect's structures in HSE06, on the same lattice but without dispersion forces. The perfect cell's atoms hardly moved. The valence-band top and the gap of 2.23 eV are HSE06's by our DFT code for the crystal's own cell, whose atoms were relaxed likewise, but on a k-mesh and with its symmetry kept. That hardly changed the gap.", "At each structure's end our DFT code searched for a lower electronic state, with the net spin free. The atoms were held in that search, so it can miss a state that is lower only once they have moved. For the states that count it found none more than 0.03 eV lower.", "Last, this hybrid relaxed the defect straight from each supplied structure. At 0 that gave the state that counts, whose gain on relaxing is from there.", "With r²SCAN+rVV10, VASP also relaxed the states that are stable or nearly so in a larger supercell, of 96 atoms whose images lie 13.5 Å apart, and corrected them likewise. That changed their energies by +0.12 eV at +2 and −0.07 eV at 0. HSE06 wasn't run in that cell, and its energies at those charges are given the same changes. Any other charge takes the change of the nearest one that was repeated.", "As the Fermi level rises through the gap, the defect's charge goes from +2 to 0. (+2/0) lies 2.11 eV above the valence-band top and 0.12 eV below the conduction-band bottom. It takes more than one electron at once, but there the charge +1 lies 0.00 eV higher by a hydrogen-like estimate, so near that a negative U isn't shown. No negative state was found to be stable in the gap.", "Counting from the valence-band top, the study from r²SCAN+rVV10's energies, in the same gap, has (+2/0) at 1.96 eV.", "At a charge of +2, it has 6 S at 2.59 to 2.88 Å and 3 Cd at 3.01 Å. At a charge of 0, it has 4 S at 2.43 to 2.51 Å, and one Cd atom has moved 3.1 Å away from it.", "In HSE06 some of the charge is in a band at a charge of +1, so that state is left out.", "The defect's own relaxation in HSE06 gained 0.01 eV at +2 and 0.00 eV at 0."], "on DD-RSH-CAM": ["Our DFT code then relaxed the perfect cell and three of the defect's structures in DD-RSH-CAM, on the same lattice but without dispersion forces. The perfect cell's atoms hardly moved. The valence-band top and the gap of 2.81 eV are DD-RSH-CAM's by our DFT code for the crystal's own cell, whose atoms were relaxed likewise, but on a k-mesh and with its symmetry kept. That hardly changed the gap. DD-RSH-CAM's share of exact exchange falls from 100% at short range to 18% at long range, which is the inverse of the crystal's electronic permittivity, and is half way between at 0.4 Å.", "At each structure's end our DFT code searched for a lower electronic state, with the net spin free. The atoms were held in that search, so it can miss a state that is lower only once they have moved. For the states that count it found none more than 0.03 eV lower.", "Last, this hybrid relaxed the defect straight from each supplied structure. At 0 that gave the state that counts, whose gain on relaxing is from there.", "With r²SCAN+rVV10, VASP also relaxed the states that are stable or nearly so in a larger supercell, of 96 atoms whose images lie 13.5 Å apart, and corrected them likewise. That changed their energies by +0.12 eV at +2 and −0.07 eV at 0. DD-RSH-CAM wasn't run in that cell, and its energies at those charges are given the same changes. Any other charge takes the change of the nearest one that was repeated.", "As the Fermi level rises through the gap, the defect's charge goes from +2 to 0. (+2/0) lies 2.56 eV above the valence-band top and 0.25 eV below the conduction-band bottom. It takes more than one electron at once (negative U), and there the charge +1 lies 0.13 eV higher by a hydrogen-like estimate. No negative state was found to be stable in the gap.", "Counting from the valence-band top, the study from r²SCAN+rVV10's energies, in HSE06's gap of 2.2 eV, has (+2/0) at 1.96 eV. That puts (+2/0) 0.27 eV below HSE06's conduction-band bottom.", "At a charge of +2, it has 6 S at 2.58 to 2.87 Å and 3 Cd at 3.01 Å. At a charge of 0, it has 4 S at 2.42 to 2.50 Å, and one Cd atom has moved 3.1 Å away from it.", "In DD-RSH-CAM some of the charge is in a band at a charge of +1, so that state is left out.", "The defect's own relaxation in DD-RSH-CAM gained 0.00 eV at +2 and 0.01 eV at 0."]}, "run_times": ["HSE06 single point, with a search for lower states, in our DFT code (48 atoms): 164 s on 8 vCPUs (AMD EPYC).", "HSE06 relaxation, with a search for lower states, in our DFT code, 3 runs (48 to 49 atoms): 53 to 199 s each on 8 vCPUs (AMD EPYC).", "HSE06 band edges of the host in our DFT code (4 atoms): 5 s on 16 vCPUs (AMD EPYC).", "HSE06 relaxation of the host's own cell in our DFT code (4 atoms): 7 s on 8 vCPUs (AMD EPYC).", "DD-RSH-CAM single point, with a search for lower states, in our DFT code (48 atoms): 169 s on 8 vCPUs (AMD EPYC).", "DD-RSH-CAM relaxation, with a search for lower states, in our DFT code, 3 runs (48 to 49 atoms): 79 to 372 s each on 8 vCPUs (AMD EPYC, Intel Xeon).", "DD-RSH-CAM band edges of the host in our DFT code (4 atoms): 6 s on 16 vCPUs (AMD EPYC).", "DD-RSH-CAM relaxation of the host's own cell in our DFT code (4 atoms): 24 s on 8 vCPUs (Intel Xeon).", "HSE06 relaxation, with a search for lower states, in our DFT code (49 atoms): 19 s on one H100.", "DD-RSH-CAM relaxation, with a search for lower states, in our DFT code (49 atoms): 18 s on one H100.", "HSE06 single point of a reference in our DFT code (2 atoms): 17 s on 8 vCPUs (AMD EPYC).", "r²SCAN+rVV10 single point, with a search for lower states, in our DFT code, 3 runs (48 to 49 atoms): 30 to 118 s each on 8 vCPUs (AMD EPYC).", "r²SCAN+rVV10 single point of a reference in our DFT code (2 atoms): 4 s on 8 vCPUs (AMD EPYC)."]}